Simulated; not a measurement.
{"capacitor": "A film of polar (Pca2₁) HfO₂ (111), 6 cation planes thick, at the polar bulk's lattice, between Ru(0001) electrodes, with 1/2 O added for each outermost cation at the top face", "model": "It's a periodic stack at 0 K, which starts as one domain with abrupt, coherent interfaces, though the search may move their outermost anions. One slab of the electrode joins the film's top to the next image's bottom, which shorts the capacitor. The cell's area is 44.9 Å², each plane has 4 of the film's cations, and the electrodes are strained onto it. Unless a change is named, the film starts stoichiometric, with each face ending in a whole plane of O, one for each outermost cation. Its polar axis is at about 55° to its normal. Polarisation is counted from the cubic fluorite's, with every O kept between its two planes of cations.", "method": "Plane-wave PAW DFT in VASP 6.6.1 at 520 eV, with 4 irreducible k-points, Gaussian smearing of 0.15 eV and no spin. For each face the learned potential PET-MAD proposed structures, from a basin-hopping search of the registry and the outermost atoms' places, at one orientation of the electrode. Where it found several low ones, they were ranked by three DFT steps each, in a film of 4 cation planes whose middle was held as in the bulk. The whole stack's atoms and its third cell vector were then relaxed in r²SCAN+rVV10, with PET-MAD proposing the steps. Every other method is a single point on that structure. A barrier is the distance from the Fermi level to the film's band edge, extrapolated to its outermost cations along the straight line of the electrostatic potential at its middle's atoms, whose slope is the field. In a polar (001) fluorite that line is fitted with a tail from each face, which falls to 31% a plane, so its field is the one that the middle would have without the faces' distortions. r²SCAN+rVV10's edges are those of a crystal that repeats the film's middle, on a Γ-centred mesh and without spin–orbit coupling. Each other method's edges are those, moved by its difference from r²SCAN+rVV10 in the bulk. r²SCAN+rVV10, PBEsol, LDA and RPBE, whose gaps are too small, are each self-consistent in the whole stack, as is TASK, whose gap is wider. The values with HSE06's edges keep r²SCAN+rVV10's potential and Fermi level in the stack. The polarisation is the Berry phase of the crystal that repeats the middle, and the displacement field adds the electrons' response to the film's field, by PBEsol's optical permittivity. A layer's offset is null where it lacks a fifth or more of the bulk's anions. A contact is a pair within 1.2 times the sum of its covalent radii, and isn't a bond where anions lie between two metals.", "known_errors": "These ideal interfaces miss our marks against measured ones, which are rough, oxidised and full of defects. Our 52 barriers with HSE06's edges are a mean of 0.6 eV (28%) off, counting three that we couldn't calculate as wholly wrong, and their changes between electrodes 0.47 eV (94%), with 71% of signs right. In GaN the Fermi level always came out too near the valence band, by up to 1.2 eV. In our own tests, HSE06 in the whole stack differed from its edges alone by a mean of 0.15 eV, and by up to 0.7 (25%). An electrode twice as thick moved two stacks' barriers by up to 0.07 eV (3%), and Quantum ESPRESSO matched VASP's PBEsol barriers to a mean of 0.01 eV (under 1%). The barriers' changes on switching also miss our mark. Eight are a mean of 0.7 eV (130%) from measured ones, which is worse than guessing no change. SrRuO₃'s screening length on BaTiO₃ is 2.1 and 3.4 times two measured ones. An electrode twice as thick moved two stacks' changes by 0.05 eV (14 and 10%). The four built-in voltages that we checked against measurements were a mean of 1.3 V (about 190%) off, and two had the wrong sign. These energies have no measured values to be checked against. Faces of nearly the same energy can have very different barriers, and the search can miss a lower one. Between HfO₂, Hf₀.₅Zr₀.₅O₂ and ZrO₂ on one electrode, beyond the usual shift between those films, 30% of the barriers differed by over 0.25 eV (14% of their mean), and the worst by 2.5 eV, which can reverse the change on switching. So such a difference may come from the face that was found, and not from the film or electrode.", "numerical_checks": {"polarised_upwards": "The relaxation took 4 DFT points, and left a largest force of 0.036 eV/Å. A single point with spin ended with no moment over 0.05 µB. A finer k-mesh moves PBEsol's barriers by up to 0.006 eV (0.1% of its gap), and the voltage across the film from 0.506 to 0.503 V (by 1%).", "polarised_downwards": "The relaxation took 5 DFT points, and left a largest force of 0.017 eV/Å. A single point with spin, repeated with a tighter tolerance as it hadn't settled, ended with no moment over 0.05 µB. A finer k-mesh moves PBEsol's barriers by up to 0.009 eV (0.2% of its gap), and the voltage across the film from 0.288 to 0.294 V (by 2%)."}, "the_film's_bulk": {"lattice": "stress-free", "atoms_in_its_cell": 12, "that_cell's_r²SCAN+rVV10_edges_A": [5.221, 5.012, 5.035], "angles_deg": [90.0, 90.0, 90.0], "gaps_eV": {"r²SCAN+rVV10": 4.95, "PBEsol": 4.36, "LDA": 4.28, "RPBE": 4.54, "TASK": 5.82, "HSE06": 6.12}, "the_polar_phase's_r²SCAN+rVV10_polarisation_across_the_film_uC_per_cm2": 32.0, "its_PBEsol_optical_permittivity": 5.09}, "the_electrodes": {"crystal": "hcp Ru", "face": "Ru(0001)", "r²SCAN+rVV10_bulk_a_b_c_A": [2.699, 2.699, 4.255], "principal_strains_to_fit_the_film_percent": [2.1, -0.5], "atomic_planes": 6, "atoms_in_its_first_plane": {"Ru": 7}}, "on_switching": {"about": "Each polarity has its own lowest interfaces, so these include any change in their bonding or registry, which a real electrode may not follow. The effective screening length is ε₀ times the barrier's change over the displacement field's, and is negative where that bonding outweighs the imperfect screening.", "the_bottom_electrode": {"electron_barrier_with_the_polarisation_pointing_away_less_towards_it_eV": {"r²SCAN+rVV10": -0.12, "PBEsol": -0.1, "LDA": -0.1, "RPBE": -0.11, "TASK": -0.13, "the_methods_agree_in_sign": "yes", "PBEsol_on_a_finer_k-mesh": -0.1}, "r²SCAN+rVV10_effective_screening_length_A": -0.016}, "the_top_electrode": {"electron_barrier_with_the_polarisation_pointing_away_less_towards_it_eV": {"r²SCAN+rVV10": -0.11, "PBEsol": -0.11, "LDA": -0.11, "RPBE": -0.11, "TASK": -0.1, "the_methods_agree_in_sign": "yes", "PBEsol_on_a_finer_k-mesh": -0.11}, "r²SCAN+rVV10_effective_screening_length_A": -0.015}, "built-in_voltage_as_the_top's_electron_barrier_less_the_bottom's_interpolated_to_no_displacement_field_V": {"r²SCAN+rVV10": 0.43, "PBEsol": 0.38, "LDA": 0.38, "RPBE": 0.4, "TASK": 0.5, "the_methods_agree_in_sign": "yes"}, "mean_of_the_two_electron_barriers_upwards_less_downwards_eV": {"r²SCAN+rVV10": 0.0, "PBEsol": 0.0, "LDA": 0.01, "RPBE": 0.0, "TASK": -0.01, "the_methods_agree_in_sign": "too close to tell"}, "energy_polarised_upwards_less_downwards_J_per_m2": {"r²SCAN+rVV10": -0.53, "PBEsol": -0.5, "LDA": -0.51, "RPBE": -0.48, "the_methods_agree_in_sign": "yes", "PBEsol_on_a_finer_k-mesh": -0.49}, "r²SCAN+rVV10_voltage_on_the_top_electrode_that_would_make_both_equally_stable_to_first_order_V": 0.78}, "what_the_change_does": {"about": "These are against the same capacitor with no change. The changed face was searched afresh, so they include any change in its reconstruction or registry, which can outweigh a small change's own effect. The O comes from O₂ at 0 K, with no zero-point energy or correction of the molecule's binding.", "without_the_change": "It stays polar, with 108% of the bulk's polarisation across its middle.", "polarised_upwards": {"outcome": "It stays polar, with 120% of the bulk's polarisation across its middle.", "shift_of_the_top's_electron_barrier_eV": {"r²SCAN+rVV10": 0.46, "PBEsol": 0.44, "LDA": 0.42, "RPBE": 0.44, "TASK": 0.53, "the_methods_agree_in_sign": "yes"}, "energy_of_the_change_eV_for_each_atom_added": {"r²SCAN+rVV10": -3.37, "PBEsol": -3.1, "LDA": -3.51, "RPBE": -2.63, "the_methods_agree_in_sign": "yes", "PBEsol_on_a_finer_k-mesh": -3.09}}, "polarised_downwards": {"outcome": "It stays polar, with 89% of the bulk's polarisation across its middle.", "shift_of_the_top's_electron_barrier_eV": {"r²SCAN+rVV10": 0.56, "PBEsol": 0.5, "LDA": 0.48, "RPBE": 0.52, "TASK": 0.65, "the_methods_agree_in_sign": "yes"}, "energy_of_the_change_eV_for_each_atom_added": {"r²SCAN+rVV10": -2.63, "PBEsol": -2.39, "LDA": -2.79, "RPBE": -1.97, "the_methods_agree_in_sign": "yes", "PBEsol_on_a_finer_k-mesh": -2.4}}}, "polarised_upwards": {"outcome": "It stays polar, with 120% of the bulk's polarisation across its middle.", "between_the_outermost_cation_planes_A": 14.68, "barriers_at_the_bottom_and_top_eV": {"HSE06's edges on r²SCAN+rVV10's line-up": {"for_electrons": [2.64, 3.21], "for_holes": [3.53, 2.96]}, "r²SCAN+rVV10": {"for_electrons": [2.22, 2.79], "for_holes": [2.78, 2.22]}, "PBEsol": {"for_electrons": [1.93, 2.44], "for_holes": [2.49, 1.99]}, "LDA": {"for_electrons": [1.85, 2.35], "for_holes": [2.49, 1.99]}, "RPBE": {"for_electrons": [2.06, 2.58], "for_holes": [2.54, 2.02]}, "TASK": {"for_electrons": [2.73, 3.37], "for_holes": [3.14, 2.51]}, "PBEsol_on_a_finer_k-mesh": {"for_electrons": [1.93, 2.43], "for_holes": [2.5, 1.99]}}, "upward_field_in_the_film_MV_per_cm": {"r²SCAN+rVV10": 3.9, "PBEsol": 3.4, "LDA": 3.4, "RPBE": 3.6, "TASK": 4.3}, "r²SCAN+rVV10_in_the_middle": {"upward_polarisation_of_its_structure_at_no_field_uC_per_cm2": 38.5, "upward_displacement_field_uC_per_cm2": 40.2, "strain_across_the_film_percent": -0.1}, "r²SCAN+rVV10_cation_planes_from_the_bottom": {"height_A": [0.0, 2.95, 5.88, 8.82, 11.75, 14.68], "cations'_offset_above_their_layer's_anions_A": [0.17, 0.2, 0.19, 0.2, 0.19, 0.19], "that_offset_in_the_bulk_A": [0.17, 0.17, 0.17, 0.17, 0.17, 0.17], "states_at_the_Fermi_level_per_eV_and_cation": [0.092, 0.0045, 0.00021, 6.4e-05, 0.0012, 0.031], "nearest_phase_of_each_layer": ["polar upwards", "polar upwards", "polar upwards", "polar upwards", "polar upwards", "polar upwards, but distorted"], "cations'_mean_Bader_charge_e": [2.57, 2.66, 2.66, 2.66, 2.66, 2.61]}, "r²SCAN+rVV10_interfaces": {"bottom": {"outermost_cations_to_the_electrode's_first_plane_A": 2.91, "that_plane's_buckling_A": 0.15, "outermost_non-metals'_heights_beyond_those_cations_A": {"O": [0.74, 0.79, 0.87, 1.0]}, "contacts_from_the_film_to_the_electrode": [{"pair": "O–Ru", "per_nm2": 11.1, "shortest_and_mean_A": [1.98, 2.2]}, {"pair": "Hf–Ru", "per_nm2": 33.4, "shortest_and_mean_A": [2.99, 3.45]}], "Bader_charge_of_the_electrode's_nearer_half_e_per_nm2": 1.42, "outermost_non-metals'_mean_Bader_charges_e": {"O": -1.24}, "search": "Of 192 structures relaxed on PET-MAD, no other was distinct and low enough to try in DFT."}, "top": {"outermost_cations_to_the_electrode's_first_plane_A": 3.07, "that_plane's_buckling_A": 0.16, "outermost_non-metals'_heights_beyond_those_cations_A": {"O": [-0.4, 0.81, 0.95, 0.98, 1.17, 1.54]}, "contacts_from_the_film_to_the_electrode": [{"pair": "O–Ru", "per_nm2": 15.6, "shortest_and_mean_A": [1.95, 2.14]}, {"pair": "Hf–Ru", "per_nm2": 29.0, "shortest_and_mean_A": [3.0, 3.52]}], "Bader_charge_of_the_electrode's_nearer_half_e_per_nm2": 3.04, "outermost_non-metals'_mean_Bader_charges_e": {"O": -1.22}, "search": "PET-MAD relaxed 192 structures, and DFT tried 4. In J/m² over the chosen one they had 0.00, 0.15, 0.18, 0.31 in r²SCAN+rVV10, roughly, and 0.00, 0.04, 0.05, 0.21 on PET-MAD."}}, "r²SCAN+rVV10_structure": {"formula": "O50Hf24Ru42", "cell_A": [[-3.471, 6.199, 0.0], [-7.237, 0.0, 0.0], [2.686, 1.526, 31.086]], "only_these_atoms_are_printed": "those from 0.7 Å inside the outermost cations' planes to 3.7 Å outside", "atoms_x_y_z_A": "Ru -5.80 2.93 -2.97; Ru -7.83 4.67 -2.96; Ru -3.80 1.14 -2.94; Ru -6.31 0.36 -2.93; Ru -1.19 1.99 -2.90; Ru -3.27 3.81 -2.85; Ru -5.31 5.56 -2.82; O -7.81 4.46 -1.00; O -1.06 1.62 -0.87; O -5.59 1.08 -0.79; O -3.29 4.16 -0.74; O -5.46 5.31 -0.42; Hf -3.52 6.17 -0.11; Hf -5.15 3.17 -0.06; Hf -7.32 6.18 -0.01; Hf -8.90 3.21 0.18; O -3.49 1.98 0.50; O -5.02 5.43 14.06; O -8.58 3.49 14.27; Hf -3.14 4.35 14.55; Hf -6.69 4.25 14.58; Hf -0.97 1.32 14.67; Hf -4.83 1.44 14.91; O -6.71 0.01 15.49; O -2.73 1.49 15.63; O -4.63 3.47 15.66; O -6.86 2.50 15.85; O -7.58 5.29 16.21; Ru -3.56 5.98 17.66; Ru -2.25 1.54 17.68; Ru -4.26 3.33 17.70; Ru -8.77 4.23 17.76; Ru -4.78 0.60 17.79; Ru -6.83 2.42 17.80; Ru -6.27 5.08 17.82"}}, "polarised_downwards": {"outcome": "It stays polar, with 89% of the bulk's polarisation across its middle.", "between_the_outermost_cation_planes_A": 14.67, "barriers_at_the_bottom_and_top_eV": {"HSE06's edges on r²SCAN+rVV10's line-up": {"for_electrons": [2.76, 3.1], "for_holes": [3.32, 2.99]}, "r²SCAN+rVV10": {"for_electrons": [2.34, 2.68], "for_holes": [2.58, 2.24]}, "PBEsol": {"for_electrons": [2.03, 2.32], "for_holes": [2.3, 2.01]}, "LDA": {"for_electrons": [1.95, 2.24], "for_holes": [2.31, 2.01]}, "RPBE": {"for_electrons": [2.17, 2.48], "for_holes": [2.35, 2.04]}, "TASK": {"for_electrons": [2.86, 3.27], "for_holes": [2.93, 2.52]}, "PBEsol_on_a_finer_k-mesh": {"for_electrons": [2.03, 2.32], "for_holes": [2.31, 2.02]}}, "upward_field_in_the_film_MV_per_cm": {"r²SCAN+rVV10": 2.3, "PBEsol": 2.0, "LDA": 2.0, "RPBE": 2.1, "TASK": 2.7}, "r²SCAN+rVV10_in_the_middle": {"upward_polarisation_of_its_structure_at_no_field_uC_per_cm2": -28.4, "upward_displacement_field_uC_per_cm2": -27.4, "strain_across_the_film_percent": 0.1}, "r²SCAN+rVV10_cation_planes_from_the_bottom": {"height_A": [0.0, 2.92, 5.86, 8.8, 11.74, 14.67], "cations'_offset_above_their_layer's_anions_A": [-0.2, -0.15, -0.16, -0.16, -0.15, -0.17], "that_offset_in_the_bulk_A": [-0.17, -0.17, -0.17, -0.17, -0.17, -0.17], "states_at_the_Fermi_level_per_eV_and_cation": [0.11, 0.0051, 0.00026, 8.2e-05, 0.0011, 0.021], "cations'_mean_Bader_charge_e": [2.52, 2.66, 2.66, 2.66, 2.66, 2.63]}, "r²SCAN+rVV10_interfaces": {"bottom": {"outermost_cations_to_the_electrode's_first_plane_A": 2.82, "that_plane's_buckling_A": 0.16, "outermost_non-metals'_heights_beyond_those_cations_A": {"O": [-0.2, 0.65, 0.76, 0.81]}, "contacts_from_the_film_to_the_electrode": [{"pair": "O–Ru", "per_nm2": 6.7, "shortest_and_mean_A": [2.05, 2.1]}, {"pair": "Hf–Ru", "per_nm2": 31.2, "shortest_and_mean_A": [2.99, 3.36]}], "Bader_charge_of_the_electrode's_nearer_half_e_per_nm2": -0.64, "outermost_non-metals'_mean_Bader_charges_e": {"O": -1.27}, "search": "PET-MAD relaxed 192 structures, and DFT tried 4. In J/m² over the chosen one they had 0.00, 0.03, 0.13, 0.07 in r²SCAN+rVV10, roughly, and 0.00, 0.01, 0.10, 0.20 on PET-MAD."}, "top": {"outermost_cations_to_the_electrode's_first_plane_A": 3.19, "that_plane's_buckling_A": 0.26, "outermost_non-metals'_heights_beyond_those_cations_A": {"O": [0.34, 0.81, 1.09, 1.39, 1.78, 2.06]}, "contacts_from_the_film_to_the_electrode": [{"pair": "O–Ru", "per_nm2": 22.3, "shortest_and_mean_A": [1.99, 2.15]}, {"pair": "Hf–Ru", "per_nm2": 24.5, "shortest_and_mean_A": [3.14, 3.57]}], "Bader_charge_of_the_electrode's_nearer_half_e_per_nm2": 5.02, "outermost_non-metals'_mean_Bader_charges_e": {"O": -1.17}, "search": "PET-MAD relaxed 192 structures, and DFT tried 4. In J/m² over the chosen one they had 0.00, 0.07, 0.11, 0.19 in r²SCAN+rVV10, roughly, and 0.00, 0.01, 0.05, 0.13 on PET-MAD."}}, "r²SCAN+rVV10_structure": {"formula": "O50Hf24Ru42", "cell_A": [[-3.471, 6.199, 0.0], [-7.237, 0.0, 0.0], [-1.772, 1.643, 31.149]], "only_these_atoms_are_printed": "those from 0.7 Å inside the outermost cations' planes to 3.7 Å outside", "atoms_x_y_z_A": "Ru -8.12 2.17 -2.88; Ru -6.05 0.42 -2.86; Ru -2.85 3.91 -2.84; Ru -5.46 3.01 -2.83; Ru -3.41 1.31 -2.81; Ru -7.56 4.84 -2.79; Ru -4.78 5.80 -2.72; O -5.68 2.79 -0.81; O -7.72 4.60 -0.76; O -4.14 6.05 -0.65; Hf -5.80 4.81 -0.09; Hf -9.60 4.88 -0.06; Hf -7.43 1.89 0.02; Hf -3.96 1.93 0.12; O -2.06 2.69 0.20; O -5.66 0.69 0.55; O -7.31 4.17 14.07; Hf -1.77 2.98 14.59; Hf -5.54 3.01 14.59; Hf -6.82 6.15 14.69; Hf -7.14 0.02 14.81; O -5.13 0.91 14.81; O -5.04 4.99 15.01; O -7.29 2.01 15.48; O -9.73 4.61 15.76; O -2.66 1.64 16.06; O -7.18 5.02 16.46; O -5.16 2.93 16.73; Ru -6.40 1.70 17.75; Ru -3.02 5.31 17.80; Ru -3.52 2.60 17.81; Ru -5.72 4.53 17.86; Ru -1.65 0.92 17.87; Ru -8.31 3.61 17.94; Ru -7.71 6.16 18.00"}}, "run_times": ["r²SCAN+rVV10 relaxation of the film's bulk crystal in VASP (12 atoms): 676 s on 32 vCPUs (AMD EPYC).", "r²SCAN+rVV10, PBEsol, LDA, RPBE, TASK band edges of the film's bulk crystal in VASP (12 atoms): 71 s on 32 vCPUs (AMD EPYC).", "HSE06 band edges of the film's bulk crystal in VASP (12 atoms): 1,942 s on 32 vCPUs (AMD EPYC).", "r²SCAN+rVV10 Berry phases and PBEsol optical permittivity of the film's bulk crystal in VASP (12 atoms): 841 s on 32 vCPUs (AMD EPYC).", "r²SCAN+rVV10 relaxation of an electrode's bulk crystal in VASP (2 atoms): 217 s on 16 vCPUs (AMD EPYC).", "r²SCAN+rVV10 relaxation and single points of a molecule in VASP (2 atoms): 313 s on 16 vCPUs (AMD EPYC).", "search for an interface's structure with the learned potential PET-MAD, 4 runs (78 to 80 atoms): 384 to 450 s each on 32 vCPUs (AMD EPYC, Intel Xeon).", "first relaxation of a capacitor with the learned potential PET-MAD, 15 runs (90 to 116 atoms): 12 to 22 s each on 8 vCPUs (AMD EPYC, Intel Xeon).", "r²SCAN+rVV10 relaxation of a capacitor in VASP, with steps from PET-MAD, 15 runs (90 to 116 atoms): 1,089 to 2,954 s each on 32 vCPUs (AMD EPYC, Intel Xeon).", "r²SCAN+rVV10 single point of a capacitor in VASP, with Bader charges by critic2, 3 runs (114 to 116 atoms): 981 to 2,078 s each on 32 vCPUs (AMD EPYC, Intel Xeon).", "PBEsol, LDA, RPBE single points of a capacitor in VASP, 3 runs (114 to 116 atoms): 763 to 1,413 s each on 32 vCPUs (AMD EPYC, Intel Xeon).", "PBEsol single point of a capacitor in VASP, 3 runs (114 to 116 atoms): 1,017 to 1,349 s each on 32 vCPUs (AMD EPYC, Intel Xeon).", "r²SCAN+rVV10 single point of a capacitor with spin in VASP, 3 runs (114 to 116 atoms): 2,853 to 3,177 s each on 32 vCPUs (AMD EPYC, Intel Xeon).", "TASK single point of a capacitor in VASP, 3 runs (114 to 116 atoms): 1,022 to 1,095 s each on 32 vCPUs (AMD EPYC, Intel Xeon).", "r²SCAN+rVV10 band edges and Berry phase of a crystal that repeats the film's middle in VASP, 3 runs (12 atoms): 78 to 94 s each on 32 vCPUs (AMD EPYC, Intel Xeon).", "tighter r²SCAN+rVV10 single point of a capacitor with spin in VASP (116 atoms): 3,361 s on 32 vCPUs (AMD EPYC)."]}